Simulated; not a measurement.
{"formula": "CaRuF6", "space_group": "P312", "property": "magnetic ordering temperature, exchange couplings and magnons", "method": {"name": "r²SCAN fit to collinear orders' energies, with a classical Monte Carlo", "program": "The DFT code and UppASD 6.0.2", "known_error": "On insulators in our tests, it came within a quarter of the measured ordering temperature for 8 of 17, and was mostly too high."}, "notes": ["These values belong to the calculated collinear order, which may well not be the real one, and another order would have others.", "The couplings are from the energies of collinear orders, with the relaxed crystal held. 16 runs were made, in cells of up to 32 atoms. The k-meshes have 36 to 108 points. The order's distortion, which is averaged out of the structure, is left out of these runs too. It lowers the calculated order, so the model can understate that order's stability and its ordering temperature.", "The Curie–Weiss temperature is much rougher than an ordering temperature, and can have the wrong sign where couplings compete.", "With the same couplings, quantum spins S would have mean-field and Curie–Weiss temperatures (S + 1)/S times as large as these classical ones.", "The remaining notes are on the crystal's structure and ground state.", "r²SCAN can choose the wrong magnetic order, or give one to a crystal that really has none."], "caution": "Some of these results are doubtful; see the notes after them.", "structure": {"cell": {"a": 5.152, "c": 5.043}, "sites": [["Ca", "1a", 0, 0, 0], ["Ru", "1d", "1/3", "2/3", 0.5], ["F", "6l", 0.0351, 0.366, 0.2721]], "relaxed_in": "r²SCAN", "starting_structure": "a calculated one from the Alexandria database"}, "values": {"neel_temperature_K": null}, "ground_state": {"method": "r²SCAN", "program": "dft", "energy_above_hull_meV_per_atom": 0, "magnetic_order": "antiferromagnetic", "kind_of_order_is_decided_in_this_method": false}, "notes_on_the_results": {"notes": ["Those differ slightly, which adds to the error of any difference between the runs, and can by itself fail a check.", "The fit is too poor for any of the figures below to be given as a value. Such a misfit comes from couplings of more than two spins, from orbitals that are filled differently in different orders, or from longer couplings than could be fitted.", "They are fitted to E = −Σ J e·e over pairs of unit vectors, so a positive J favours parallel spins. There are 5 couplings, out to 8.9 Å, which take in those of longer bonds. Of the couplings, 4 are too small to tell from none, and taken as none. The fit misses the energies by 2.2 meV per spin, where those energies span 8.9 meV per spin. The spins are Ru 2.0 μB, by the orders' net moments.", "The chief couplings in meV, each with the first atom's number of such neighbours and how their spins lie: Ru–Ru +1.07 (6 at 7.21 Å, 83% opposed).", "All of one atom's couplings add up to: Ru −4.26 meV. In such a sum each counts as positive where it favours this order. In the model, parallel spins lie 5.3 meV per spin below this order, with the structure held.", "Cooled in UppASD, the model ends in another collinear order, 5.3 meV per spin below this order. In that state the Ru–Ru pairs at 7.21 Å that are opposed in this order have a mean cosine of +1.00.", "In a classical Monte Carlo (UppASD) the cooled state orders at 18 K, against 25 K in mean field. That state isn't the collinear order that was calculated. The Curie–Weiss temperature is +25 K for these classical spins.", "The remaining notes are on the crystal's structure and ground state.", "The magnetic order is undecided, since the lowest states are too close to rank with confidence.", "In its magnetic order, a distortion strains the crystal by up to 0.9% and shifts atoms by up to 0.03 Å, which is averaged out in the structure that is given.", "Without a U, the gap in r²SCAN of a compound with moments on an open d shell can be several times too narrow.", "The ground state leaves out spin–orbit coupling, which is strong on Ru, and can change or remove the moments, and with them the order and any gap."]}, "run_times": {"this_property": ["r²SCAN single point, 12 runs (spin-polarised): from 10 s (16 atoms, 90 k-points) to 46 s (32 atoms, 54 k-points) on 16 vCPUs (AMD EPYC), summing to 5.0 min.", "r²SCAN single point, 2 runs (16 atoms, 72 k-points, spin-polarised): 35 to 48 s each on 4 vCPUs (AMD EPYC).", "r²SCAN single point, 2 runs (16 atoms, 108 k-points, spin-polarised): 49 to 56 s each on 4 vCPUs (AMD EPYC).", "UppASD, classical Heisenberg Monte Carlo temperature scan with the model's ground state (4 spins and 12 couplings per cell, supercells of some thousands of spins): 18 s on 16 vCPUs (Intel Xeon).", "Together these used 97 vCPU-minutes."]}}